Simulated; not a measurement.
{"formula": "CoNi5Ir6", "space_group": "Immm", "property": "plasma frequency and Fermi velocity", "method": {"name": "r²SCAN", "program": "The DFT code and BoltzTraP2 26.3.1", "known_error": "In our tests on 28 metals, its plasma frequencies missed the measured ones by 13% in the median and were mostly too high, most of all in the magnets Fe and FeSn, at 1.7 and 2.6 times the measured."}, "notes": ["BoltzTraP2 interpolated the bands from 4847 irreducible k-points. The sums over the Fermi surface are at 300 K, without spin–orbit coupling. The plasma frequency is Drude's, unscreened. All electrons are taken to have one mean free path λ, which isn't calculated. Correlations that make electrons heavier are left out.", "These are the figures of the magnetic order that is given, and can change much with that order.", "The remaining notes are on the crystal's structure and ground state.", "r²SCAN puts the magnetic metals Cr, Fe and Co too low in energy beside many of their compounds, so one that has been made can seem unstable, most of all where that element is among its competing phases.", "r²SCAN can give a metal moments that are too large, or that the real one lacks, and can choose the wrong order."], "values": {"plasma_frequency_eV": 5.08, "rms_fermi_velocity_1e5_m_per_s": 4.0, "resistivity_times_mean_free_path_1e-16_ohm_m2": 8.33, "lowest_plasma_frequency_eV": 4.25, "highest_plasma_frequency_eV": 5.57, "resistivity_times_mean_free_path_along_best_axis_1e-16_ohm_m2": 7.06, "resistivity_times_mean_free_path_along_worst_axis_1e-16_ohm_m2": 11.1, "spin_polarisation_of_current_percent": 4}, "structure": {"cell": {"a": 3.763, "b": 7.066, "c": 11.297}, "sites": [["Co", "2a", 0, 0, 0], ["Ni", "2d", 0.5, 0, 0.5], ["Ni", "4i", 0, 0, 0.3331], ["Ni", "4j", 0.5, 0, 0.1651], ["Ir", "4h", 0, 0.2485, 0.5], ["Ir", "8l", 0, 0.2507, 0.1675]], "relaxed_in": "r²SCAN", "starting_structure": "a calculated one from the Alexandria database"}, "ground_state": {"method": "r²SCAN", "program": "dft", "energy_above_hull_meV_per_atom": 72, "magnetic_order": "ferrimagnetic"}, "notes_on_the_results": {"notes": ["The plasma frequency is 5.57 eV along a, 5.34 along c and 4.25 along b, with a root mean square of 5.08.", "The resistivity times λ is 7.06 × 10⁻¹⁶ Ω m² along a, 7.78 along c and 11.1 along b, with a harmonic mean of 8.33.", "The mean plasma frequency is 3.66 eV for the majority spin and 3.53 eV for the minority spin, which add in squares. In these sums the two spins have 0.38 and 0.40 states per eV and atom, with root-mean-square velocities of 4.13 and 3.87 × 10⁵ m/s. With one relaxation time, the current's spin polarisation is 4%, in favour of the majority spin."]}, "run_times": {"this_property": ["r²SCAN single point with band energies, 26 runs (12 atoms, 675 k-points, spin-polarised): from 23 s (bands at 329 k-points) to 82 s (bands at 320 k-points) on 16 vCPUs, summing to 19 min.", "BoltzTraP2, band interpolation and Boltzmann transport, 4 runs (12 atoms): from 8 s (29 bands, 98 irreducible k-points) to 23 s (29 bands, 1,642 irreducible k-points) on 4 vCPUs (Intel Xeon), summing to 52 s.", "BoltzTraP2, band interpolation and Boltzmann transport (12 atoms, 29 bands, 4,847 irreducible k-points): 73 s on 32 vCPUs (AMD EPYC).", "Together these used 5.8 vCPU-hours."]}}